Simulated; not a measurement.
{"formula": "MgPdAu", "space_group": "P6_3/mmc", "property": "orbital make-up of the electronic states", "method": {"name": "r²SCAN, with Löwdin's projections of the states", "program": "our DFT code", "known_error": "In our tests on 61 crystals, our DFT code and VASP agreed within 0.05 eV on a centre and 1 point on a share nine times in ten, but another choice of orbitals often changes a share by 10 to 60% of itself, and typically moves a centre by 0.1 eV, or by 0.3 for an early metal's d and 0.7 for a metal's p."}, "notes": ["Our DFT code projects the states on free atoms' orbitals, made orthogonal by Löwdin's method, and our own script averages over energy, so counts and shares are approximate.", "A shell's centre is the mean energy of the middle 80% of its filled states, over all its element's atoms, and its marks are the means around their 10% and 90% points. Its count includes its share of the bonds, so a formally empty shell has one too.", "Energies are from the Fermi level, and states are counted down to −12 eV. A shell may have gaps between its marks, so its centre is a mean and needn't be a level. Weight in a distant band can pull a mark far out, and the centre too.", "Densities of states are of both spins, and are converged to about 5%, except beside narrow peaks and in dips. Those at the Fermi level are averaged over about 0.1 eV, so beside a steep edge they take in its tail.", "These states are calculated without spin–orbit coupling, which would split Au 5d."], "caution": "Some of these results are doubtful; see the notes after them.", "structure": {"cell": {"a": 4.514, "c": 5.582}, "sites": [["Mg", "2c", "1/3", "2/3", 0.25], ["Pd", "2a", 0, 0, 0], ["Au", "2d", "1/3", "2/3", 0.75]], "relaxed_in": "r²SCAN", "starting_structure": "a calculated one from the Alexandria database"}, "values": {"filled_shells": {"Pd 4d": {"electrons_per_atom": 9.6, "centre_eV": -2.5, "lower_mark_eV": -4.8, "upper_mark_eV": -1.3}, "Au 5d": {"electrons_per_atom": 9.8, "centre_eV": -4.91, "lower_mark_eV": -5.7, "upper_mark_eV": -3.1}}, "states_at_the_fermi_level_per_eV_per_atom": 0.29, "mean_states_per_eV_per_atom_in_ranges_from_the_fermi_level": {"−1.5 to 0 eV": 0.52, "−0.3 to 0 eV": 0.28, "0 to 0.3 eV": 0.29, "0 to 1.5 eV": 0.3}, "shares_at_the_fermi_level_percent": {"Pd 4d": 21, "Au 5d": 5, "the rest": 74}, "states_at_the_fermi_level_per_eV_per_atom_of_its_element": {"Pd 4d": 0.19, "Au 5d": 0.045}}, "ground_state": {"method": "r²SCAN", "program": "our DFT code", "energy_above_hull_meV_per_atom": 49, "magnetic_order": "none"}, "notes_on_the_results": {"notes": ["Within 1.5 eV of the Fermi level the density of states, per eV and atom and averaged over about 0.1 eV, is highest (1.25) at the lower end of that range. Within 1.5 eV of the Fermi level it is lowest (0.25) at the upper end of that range.", "The rest of the states lies in shells that aren't named, such as most elements' outer s, or in no orbital, as between the atoms. At the Fermi level it is so large that the named shells are a poor description. Most metals' empty p shells aren't projected on, so their neighbours' counts and shares take in part of that weight.", "The remaining notes are on the crystal's structure and ground state.", "Another structure of this formula, one from OQMD in space group Cm, lies 36 meV per atom below the crystal."]}, "run_times": {"this_property": ["Our DFT code, r²SCAN single point with density of states (6 atoms, 567 k-points, 3,468-point k-mesh for the density of states): 34 s on 4 vCPUs (Intel Xeon)."]}}